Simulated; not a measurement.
{"conductor": "NiSi (MnP type)", "space_group": "Pnma", "boundary": "(111) twin boundary", "disorientation_deg": 83, "guest": "C as an interstitial", "series": ["The resistance that guests add to the (111) twin boundary of NiSi (MnP type)", "The resistance that C adds to conductors' grain boundaries"], "method": "Landauer transmission at zero bias between two semi-infinite perfect crystals, from plane-wave PAW DFT in our DFT code, in r²SCAN, PBEsol and LAK (the meta-GGA of Lebeda, Aschebrock and Kümmel), all on one structure. The junction's potential comes from a slab of 161 atoms, with about 15 Å or more of each crystal, k-points that span 38 Å or more, a Gaussian smearing of 0.1 eV and no search for lower electronic states. Each crystal's potential comes from a bulk run of its own. The plane waves fade out smoothly around 480 eV in r²SCAN, 390 eV in PBEsol and 570 eV in LAK. The conductance per area, G, is averaged over the electrons' energies at 300 K, with the atoms at rest, and is summed over 813 inequivalent k-points in r²SCAN, which the program refined. With G₁ and G₂ the perfect crystals' ballistic conductances, the specific resistance is 1/G − (1/G₁ + 1/G₂)/2, a formula that takes the arriving electrons' directions to be randomised. 1 fΩ m² is 10⁻¹⁵ Ω m². Those sizes and methods are of the cell with 2.63 guests per nm². The clean boundary has the same cutoffs, in its own repeat.", "structure_found_by": "The clean boundary is flat, ordered and at 0 K. 1,863 trials on interatomic potentials, ranked by the learned potential PET-MAD, proposed its forms, at the crystal's own composition. r²SCAN relaxed the best in a periodic bicrystal, whose boundaries are about 13 Å apart, and this is the lowest that ended soundly, or the simplest that ties with it. It was then set between two perfect crystals at r²SCAN's lattice, which were held at the offset of that bicrystal's grains, and r²SCAN relaxed the 20 Å between them again, in a slab with about 7 Å or more of each. At 0.88 guests per nm², a learned potential proposed the guest's sites, r²SCAN relaxed 6 of them, and the lowest sound one was taken. Each denser cell starts from that site in a smaller repeat, with no new search, so it needn't be the lowest form at its coverage, and whether it would form wasn't calculated. Every cell was relaxed as a bicrystal with guests at one of its two boundaries, whose grains could part and slide, and then between perfect crystals as the clean one was. The guests are an ordered array, and not a random one. The dilute guest had no moment over 0.1 μB, so no cell has spin.", "tests": "On 15 ordered grain boundaries in 11 conductors, 25 Å of each crystal in the slab changed the resistance by at most 0.5%. Relaxing a region about 10 Å thicker around each of those boundaries changed its resistance by at most 2%. As a second code, SIESTA with TBtrans repeated 200 of our smaller ordered boundaries in PBEsol, on the same structures and by the same formula. Of those, 95 had a guest, and 183 were drawn at random. It gave no result on 2 more. Our DFT code's whole resistance differed from SIESTA's by a median 1.3%, and by at most 20%. In seven null tests, in which the guest was the host's own atom in a shaken supercell, the resistance came within 1.5% of the clean boundary's, and our margin for a real change is twice that. Without the refined run, what the guests add in the main method moved by a median 0.2% of the clean boundary's resistance, and by at most 3%, in 51 cells of 19 cases. A null test at copper's coherent twin was then 3.6% off, so without that run the margin is 7% at a boundary that reflects under a tenth.", "lab_check": "We found no usable measurement of what a known amount of an impurity adds to a boundary's resistance. On elemental metals' clean boundaries this method missed its lab check, as in earlier studies, since real polycrystals resisted up to several times as much.", "the_dilute_site": {"about": "In r²SCAN, PBEsol and RPBE, on r²SCAN's structures, scaled to each method's lattice, at a fixed length and at 0 K. A negative energy favours the boundary over the guest's lowest such site in the bulk. In 20 tests, twice the area moved such an energy by about 0.04 eV on average (3 to 6% of the mean size), and by 0.2 eV at most. The lab check above isn't of these energies.", "sort": "an added atom", "distance_from_the_boundary's_plane_A": 0.0, "segregation_energy_eV": {"r²SCAN": -1.7, "PBEsol": -1.77, "RPBE": -1.47}}, "by_coverage": [{"guests_per_nm2": 0.88, "guests'_spacing_along_their_rows_and_between_those_A": [10.1, 11.3], "doubts": ["Some of these results are doubtful; see the notes after them."], "results": {"r²SCAN": {"specific_resistance_fOhm_m2": 1.48, "conductance_per_fOhm_m2": 0.321, "perfect_crystal's_ballistic_conductance_per_fOhm_m2": 0.612, "percent_of_channels_reflected": 47.6, "program's_estimate_of_the_k_sum's_error_in_the_conductance_percent": 0.6}, "PBEsol": {"specific_resistance_fOhm_m2": 1.43, "conductance_per_fOhm_m2": 0.3289, "perfect_crystal's_ballistic_conductance_per_fOhm_m2": 0.621, "percent_of_channels_reflected": 47.1, "program's_estimate_of_the_k_sum's_error_in_the_conductance_percent": 0.7}, "LAK": {"specific_resistance_fOhm_m2": 1.53, "conductance_per_fOhm_m2": 0.3143, "perfect_crystal's_ballistic_conductance_per_fOhm_m2": 0.607, "percent_of_channels_reflected": 48.2, "program's_estimate_of_the_k_sum's_error_in_the_conductance_percent": 0.7}}, "clean_boundary's_specific_resistance_fOhm_m2": {"r²SCAN": 1.55, "PBEsol": 1.47, "LAK": 1.63}, "added_resistance_fOhm_m2": {"r²SCAN": -0.07, "PBEsol": -0.04, "LAK": -0.09}, "added_as_percent_of_the_clean": {"r²SCAN": -5, "PBEsol": -3, "LAK": -6}, "agreement": "The change is within our margin of 3% in some of the methods.", "in_r²SCAN": {"guest's_neighbours_within_1.25_times_its_shortest_bonds_A": {"Si": [1.9, 1.9], "Ni": [1.98, 1.98, 2.03, 2.03]}, "widening_over_the_clean_boundary_A": 0.03, "grains'_slide_from_the_start_A": 0.0, "largest_change_in_a_distance_under_3.5_A_from_the_start_A": 0.03, "guest's_Bader_charge_e": "left out, as the program doubted its basins"}, "notes_on_the_results": {"doubts": ["In r²SCAN and PBEsol and LAK this cell or the clean one lacks the second, refined self-consistent run, so their difference is less sure."]}}, {"guests_per_nm2": 2.63, "guests'_spacing_along_their_rows_and_between_those_A": [6.1, 6.2], "doubts": ["Some of these results are doubtful; see the notes after them."], "results": {"r²SCAN": {"specific_resistance_fOhm_m2": 1.43, "conductance_per_fOhm_m2": 0.3258, "perfect_crystal's_ballistic_conductance_per_fOhm_m2": 0.612, "percent_of_channels_reflected": 46.8, "program's_estimate_of_the_k_sum's_error_in_the_conductance_percent": 0.6}, "PBEsol": {"specific_resistance_fOhm_m2": 1.43, "conductance_per_fOhm_m2": 0.3293, "perfect_crystal's_ballistic_conductance_per_fOhm_m2": 0.621, "percent_of_channels_reflected": 47.0, "program's_estimate_of_the_k_sum's_error_in_the_conductance_percent": 0.6}, "LAK": {"specific_resistance_fOhm_m2": 1.45, "conductance_per_fOhm_m2": 0.3224, "perfect_crystal's_ballistic_conductance_per_fOhm_m2": 0.607, "percent_of_channels_reflected": 46.9, "program's_estimate_of_the_k_sum's_error_in_the_conductance_percent": 0.7}}, "clean_boundary's_specific_resistance_fOhm_m2": {"r²SCAN": 1.55, "PBEsol": 1.47, "LAK": 1.63}, "added_resistance_fOhm_m2": {"r²SCAN": -0.12, "PBEsol": -0.04, "LAK": -0.17}, "added_as_percent_of_the_clean": {"r²SCAN": -8, "PBEsol": -3, "LAK": -11}, "agreement": "All 3 methods with a value have it lower the resistance, by 3% to 11%.", "in_r²SCAN": {"guest's_neighbours_within_1.25_times_its_shortest_bonds_A": {"Si": [1.9, 1.9], "Ni": [1.99, 1.99, 2.04, 2.04]}, "widening_over_the_clean_boundary_A": 0.05, "grains'_slide_from_the_start_A": 0.01, "largest_change_in_a_distance_under_3.5_A_from_the_start_A": 0.1, "guest's_Bader_charge_e": -1.94}, "notes_on_the_results": {"doubts": ["The methods differ by more than twofold on what the guest adds, so its size is unsettled.", "In r²SCAN and PBEsol and LAK this cell or the clean one lacks the second, refined self-consistent run, so their difference is less sure."]}}], "the_boundary": {"about": "In r²SCAN, for the clean boundary in the periodic bicrystal. A bond joins unlike atoms within 2.94 Å. An atom is disturbed if its neighbours lie, as a root mean square, over a tenth of the shortest bond from their places in either grain.", "lattice_constants_A": [5.111, 3.345, 5.569], "energy_J_m2": 0.748, "excess_volume_A3_per_A2": 0.21, "repeat's_area_A2": 38.1, "the_boundary's_plane_is": "a mirror", "disturbed_atoms_per_nm2": 36.8, "net_bonds_missing_per_nm2": 10.5, "shortest_distances_A": {"bicrystal": {"Ni–Ni": 2.59, "Ni–Si": 2.23, "Si–Si": 2.27}, "bulk": {"Ni–Ni": 2.64, "Ni–Si": 2.26, "Si–Si": 2.65}}}, "structure_at_2.63_guests_per_nm2": {"guest's_place_among_the_atoms_between_counted_from_0": 32, "repeat_in_the_plane_A": [[6.1081, 0.0, 0.0], [-1.8314, 6.2326, 0.0]], "lower_crystal": {"fills_the_heights_below_A": 2.604, "vectors_A": [[6.1081, 0.0, 0.0], [-1.8314, 6.2326, 0.0], [-1.8314, 1.2567, 2.5006]], "atoms_A": [["Ni", -0.723, -0.017, 2.471], ["Ni", 0.434, 3.709, 3.683], ["Ni", 2.572, 3.729, 5.238], ["Ni", 1.416, 0.004, 4.027], ["Si", 0.009, 3.211, 1.384], ["Si", -0.298, 1.531, 4.241], ["Si", 1.841, 0.501, 6.325], ["Si", 2.147, 2.182, 3.468]]}, "atoms_between_A": [["Ni", 4.405, 2.469, 2.736], ["Si", 2.15, 2.173, 3.468], ["Ni", 0.437, 3.701, 3.688], ["Si", 1.842, 5.469, 3.824], ["Si", 4.288, 4.464, 3.878], ["Ni", 1.419, -0.003, 4.031], ["Si", -0.296, 1.525, 4.237], ["Ni", 3.556, 1.23, 4.971], ["Ni", 2.579, 3.718, 5.238], ["Si", 0.325, 3.425, 5.974], ["Ni", -1.39, 4.949, 6.174], ["Si", 1.847, 0.49, 6.331], ["Si", 2.459, 5.711, 6.389], ["Ni", 5.697, 1.241, 6.519], ["Si", 3.98, 2.767, 6.749], ["Ni", 1.726, 2.486, 7.482], ["Ni", 0.741, 4.981, 7.74], ["Si", 4.584, 4.67, 8.455], ["Ni", 2.87, 6.206, 8.697], ["Si", -0.005, 1.733, 8.799], ["Si", 2.468, 0.743, 8.921], ["Ni", 3.858, 2.52, 9.046], ["Si", 2.151, 4.049, 9.238], ["Ni", -0.134, 3.693, 9.967], ["Ni", -1.133, 6.215, 10.196], ["Si", 2.736, 5.905, 11.039], ["Ni", 2.805, 1.232, 11.228], ["Si", 4.3, 3.05, 11.401], ["Si", 0.497, 1.895, 11.408], ["Ni", 2.048, 3.709, 11.455], ["Si", 0.29, 5.239, 11.598], ["Ni", 4.888, 1.226, 12.737], ["C", 1.823, 2.199, 12.737], ["Ni", 4.106, 4.957, 12.738], ["Si", 0.291, 5.238, 13.876], ["Ni", 2.048, 3.709, 14.02], ["Si", 0.497, 1.894, 14.067], ["Si", 4.301, 3.049, 14.073], ["Ni", 2.805, 1.231, 14.246], ["Si", 2.736, 5.905, 14.435], ["Ni", -1.132, 6.214, 15.277], ["Ni", -0.133, 3.692, 15.507], ["Si", 2.151, 4.048, 16.237], ["Ni", 3.858, 2.519, 16.429], ["Si", 2.468, 0.742, 16.553], ["Si", -0.005, 1.732, 16.675], ["Ni", 2.871, 6.205, 16.778], ["Si", 4.584, 4.669, 17.019], ["Ni", 0.741, 4.98, 17.734], ["Ni", 1.726, 2.485, 17.992], ["Si", 3.98, 2.766, 18.725], ["Ni", 5.697, 1.241, 18.955], ["Si", 2.458, 5.711, 19.085], ["Si", 1.847, 0.489, 19.143], ["Ni", -1.39, 4.948, 19.3], ["Si", 0.325, 3.424, 19.501], ["Ni", 2.579, 3.717, 20.236], ["Ni", 3.556, 1.23, 20.503], ["Si", -0.296, 1.524, 21.237], ["Ni", 1.419, -0.004, 21.444], ["Si", 4.288, 4.463, 21.596], ["Si", 1.842, 5.468, 21.651], ["Ni", 0.437, 3.7, 21.786], ["Si", 2.15, 2.172, 22.006], ["Ni", 4.405, 2.468, 22.739]], "upper_crystal": {"fills_the_heights_above_A": 22.87, "vectors_A": [[-6.1081, 0.0, 0.0], [1.8314, -6.2326, 0.0], [1.8314, -1.2567, 2.5006]], "atoms_A": [["Ni", 5.018, 6.241, 15.234], ["Ni", 3.861, 2.516, 16.446], ["Ni", 1.722, 2.496, 18.002], ["Ni", 2.879, 6.221, 16.79], ["Si", 4.286, 3.013, 14.148], ["Si", 4.593, 4.694, 17.005], ["Si", 2.454, 5.724, 19.089], ["Si", 2.147, 4.043, 16.232]]}}, "run_times": ["r²SCAN relaxation between two leads, in our DFT code (110 atoms): 18 s on one H200.", "r²SCAN relaxation of a bicrystal and its third vector, in our DFT code, 4 runs (80 to 241 atoms): 52 to 196 s each on 32 vCPUs (AMD EPYC, AMD EPYC 9755).", "r²SCAN relaxation between two leads, in our DFT code, 2 runs (111 to 331 atoms): 86 to 1,056 s each on 32 vCPUs (AMD EPYC, AMD EPYC 9755).", "r²SCAN transmission in our DFT code (481 atoms): 738 s on one H100.", "PBEsol transmission in our DFT code (481 atoms): 491 s on one H100.", "LAK transmission in our DFT code (481 atoms): 1,654 s on one H100.", "r²SCAN transmission in our DFT code, 2 runs (160 to 161 atoms): 1,984 to 3,941 s each on 32 vCPUs (AMD EPYC 9755).", "PBEsol transmission in our DFT code, 2 runs (160 to 161 atoms): 1,015 to 3,329 s each on 32 vCPUs (Intel Xeon).", "LAK transmission in our DFT code, 2 runs (160 to 161 atoms): 3,006 to 5,001 s each on 32 vCPUs (AMD EPYC, AMD EPYC 9755)."]}